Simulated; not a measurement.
{"formula": "K4CrS4", "space_group": "P4_2/nmc", "property": "Bader charges", "method": {"name": "r²SCAN+rVV10, with Bader's analysis of the density", "program": "our DFT code", "known_error": "In our tests on over 100 crystals, our DFT code's and VASP's mean charges of an element differed by 0.01 e in the median, and by about 0.3 e at most, in perchlorates, where our DFT code's match a calculation with all the electrons."}, "notes": ["A Bader charge is not an oxidation state: in a salt it's usually smaller, and in an alloy it also counts how the atoms share the space.", "Our own script averages the atoms' charges, and gives any maximum of the density on a bond between two like atoms of a non-metal or metalloid to those atoms.", "The remaining notes are on the crystal's structure and ground state.", "Without a U, the gap in r²SCAN+rVV10 of a compound with moments on an open d shell can be several times too narrow.", "r²SCAN+rVV10 can choose the wrong magnetic order, or give one to a crystal that really has none."], "values": {"mean_charges_e": {"K": 0.81, "Cr": 1.37, "S": -1.15}, "mean_basin_volumes_Å3": {"K": 22.4, "Cr": 10.2, "S": 38.5}}, "structure": {"origin_choice": 2, "cell": {"a": 8.717, "c": 6.697}, "sites": [["K", "8g", 0.25, 0.0269, 0.5985], ["Cr", "2a", 0.75, 0.25, 0.75], ["S", "8g", 0.25, 0.5411, 0.0676]], "relaxed_in": "r²SCAN+rVV10", "starting_structure": "a calculated one from the Alexandria database"}, "ground_state": {"method": "r²SCAN+rVV10", "program": "our DFT code", "energy_above_hull_meV_per_atom": 0, "magnetic_order": "ferromagnetic"}, "run_times": {"this_property": ["Our DFT code, r²SCAN+rVV10 single point with Bader charges (18 atoms, 96 k-points, spin-polarised): 31 s on 16 vCPUs (Intel Xeon)."]}}